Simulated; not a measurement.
{"formula": "MgTi5In2", "space_group": "Amm2", "property": "magnetic ground state among collinear orders", "method": {"name": "r²SCAN", "program": "dft", "known_error": "On metals with no moment on V to Ni or in an f shell in our tests, it told rightly whether a magnet has a net moment or is an antiferromagnet in 4 of 7, gave moments to 7 of 18 that have no magnetic order, and made weak magnets' moments several times too large. Its competing phases and elements may have used any of our builds. Put on one zero, their energies agreed within 0.13 meV per atom in nine of ten, but about one magnetic run in fifty ended in another state."}, "notes": ["The moments are spins alone, and a site's is that within a sphere whose radius is about 0.4 of its atom's shortest bond.", "A label such as Ti1 counts that element's sites, in the structure's order.", "r²SCAN can give a metal moments that are too large, or that the real one lacks, and can choose the wrong order."], "caution": "Some of these results are doubtful; see the notes after them.", "structure": {"cell": {"a": 4.812, "b": 5.916, "c": 10.655}, "sites": [["Mg", "2a", 0, 0, 0], ["Ti", "2b", 0.5, 0, 0.3488], ["Ti", "4d", 0, 0.2332, 0.249], ["Ti", "4e", 0.5, 0.2569, 0.6057], ["In", "2a", 0, 0, 0.5073], ["In", "2b", 0.5, 0, 0.8439]], "relaxed_in": "r²SCAN", "starting_structure": "a calculated one from the Open Quantum Materials Database"}, "values": {"magnetic_order": "ferromagnetic", "kind_of_order_is_decided_in_this_method": true, "net_moment_μB_per_formula_unit": 6.54, "magnetisation_T": 0.5, "site_moments_μB": {"Ti1": 1.02, "Ti2": 0.94, "Ti3": 1.13, "In1": -0.07, "In2": -0.07}, "spin_polarisation_at_fermi_level_percent": -4, "list_of_orders": [{"order": "parallel spins", "energy_meV_per_magnetic_atom": 0}, {"order": "spins opposed in none of the Ti2–Ti2 pairs at 2.76 Å, none of the Ti2–Ti3 pairs at 2.85 Å, none of the Ti1–Ti3 pairs at 2.96 Å and all of the Ti3–Ti3 pairs at 3.04 Å", "energy_meV_per_magnetic_atom": 12.8}, {"order": "spins opposed in none of the Ti2–Ti2 pairs at 2.76 Å, none of the Ti2–Ti3 pairs at 2.85 Å, all of the Ti1–Ti3 pairs at 2.96 Å and none of the Ti3–Ti3 pairs at 3.04 Å", "energy_meV_per_magnetic_atom": 15.1}, {"order": "spins opposed in all of the Ti2–Ti2 pairs at 2.76 Å, none of the Ti2–Ti3 pairs at 2.85 Å and none of the Ti1–Ti3 pairs at 2.96 Å (0.8 to 1.2 μB on only 4/5 of the Ti)", "energy_meV_per_magnetic_atom": 29}]}, "ground_state": {"method": "r²SCAN", "program": "dft", "energy_above_hull_meV_per_atom": 25}, "notes_on_the_results": {"notes": ["By their coarse meshes of k-points, the list's energies can be several meV off.", "The polarisation is averaged over about 0.1 eV, and is negative since it favours the minority spin.", "This is the lowest state found from 20 collinear starts. The list's distances and energies, per Ti, are from rougher runs with fewer k-points, on the structure relaxed from parallel spins. With the two compared states relaxed and with the full k-points, the best other state lies 9.0 meV per Ti higher. The list leaves out further states, from +30 up."]}}